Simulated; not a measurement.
{"formula": "Tl2B12H12", "space_group": "Fm-3", "property": "lattice thermal conductivity", "of": {"temperature_K": 600}, "method": {"name": "the phonons' Boltzmann equation with three-phonon, four-phonon and isotope scattering, and wave-like tunnelling between branches, on forces from r²SCAN", "program": "The DFT code, phono3py 4.13 and FourPhonon 1.3, with our own scripts for the force constants", "known_error": "In our tests near 300 K, some in PBEsol, crystals that were too anharmonic for this method or had imaginary modes came out at 0.3 to 4 times the measured value."}, "notes": ["The crystal is taken as perfectly ordered, and any mixing of its elements on one kind of site, as in a solid solution, would usually lower the conductivity, and greatly if their masses differ widely.", "Wavevectors q are in the reciprocal axes of the conventional cell.", "The vibrations are calculated without spin–orbit coupling, which can shift them with such heavy atoms.", "The remaining notes are on the crystal's structure and ground state.", "The gap in r²SCAN is typically 20 to 30% too narrow, by our tests.", "With spin–orbit coupling a gap in r²SCAN is usually too narrow, so it needn't be nearer the real one than the gap without."], "caution": "Some of these results are doubtful; see the notes after them.", "structure": {"cell": {"a": 10.707}, "sites": [["Tl", "8c", 0.25, 0.25, 0.25], ["B", "48h", 0, 0.0825, 0.1344], ["H", "48h", 0, 0.1399, 0.2306]], "relaxed_in": "r²SCAN", "starting_structure": "a calculated one from the Materials Project"}, "values": {"conductivity_W_per_m_K": null}, "ground_state": {"method": "r²SCAN", "program": "dft", "energy_above_hull_meV_per_atom": 0, "magnetic_order": "none"}, "notes_on_the_results": {"notes": ["The conductivity isn't settled, since the calculation gives its phonons a mean width of 9.3% of their frequencies, which is too wide for the method, whose limit is 8%. That width may be the method's error, since the crystal has stiff bonds, with phonons up to 2578 cm⁻¹, and where such bonds swing, as in a molecular ion, this method can overstate four-phonon scattering. Without four-phonon scattering, whose calculated rates are unsure once they are so high, the mean width would be 4.2%. The fitted force constants give no imaginary phonon.", "The solution itself came to 0.85 W/(m K), as a mean over directions. That and the figures below may be far off, and count as no values. In our tests, crystals that were too anharmonic mostly came out at 0.4 to 0.9 times their measured conductivities, but CuI at 4 times. The force constants were fitted to the forces in 46 randomly displaced supercells, with Born charges found by perturbation theory with r²SCAN.", "The heat capacity is 2.37 MJ/(m³ K). In displacements as large as classical thermal motion's, the cubic forces are 22% of the harmonic ones. The strongest bonds set that figure, which says little of a loosely held atom. Over all the modes, most of which carry little heat, the phonons' widths are on average 9.3% of their frequencies, and would be 4.2% without four-phonon scattering. Four-phonon collisions make 15% of the scattering of those that carry the heat.", "Half of the heat is carried by phonons below 21 cm⁻¹, and nine tenths below 69, in a spectrum that reaches 2578 and whose widest gap runs from 1079 to 2522. Half is carried by free paths of over 7.2 nm, in modes that hold 0.50% of the heat capacity. Half is carried by phonons that are faster than 1.3 km/s, and half by those that live longer than 5.7 ps. These medians follow whichever modes still carry the heat, so more scattering can raise them.", "By frequency, in steps of 20 cm⁻¹ from zero, the shares of the heat are 39, 44, 6, 2, 3 and 4%, with 1% above 120. By branch, counted from the lowest at each wavevector, the first 6 carry 25, 25, 27, 1, 0 and 11%, and the other 72 together 11%.", "These are the 8 modes with the largest shares of the heat on this mesh of 343 wavevectors, each with its number of equivalent wavevectors, its frequency, speed and lifetime, and their joint share: branch 3 at q = (1/7, 1/7, 1/7), ×8, 21 cm⁻¹, 2.6 km/s, 7.6 ps, 15.9%; branch 3 at q = (2/7, 0, 0), ×6, 24 cm⁻¹, 2.5 km/s, 5.7 ps, 7.8%; branch 1 at q = (1/7, 1/7, 1/7), ×8, 10 cm⁻¹, 1.3 km/s, 12 ps, 6.0%; branch 2 at q = (1/7, 1/7, 1/7), ×8, 10 cm⁻¹, 1.3 km/s, 12 ps, 6.0%; branch 2 at q = (3/7, 1/7, 1/7), ×24, 19 cm⁻¹, 1.2 km/s, 5.3 ps, 5.6%; branch 1 at q = (3/7, 1/7, 1/7), ×24, 18 cm⁻¹, 1.1 km/s, 5.7 ps, 5.0%; branch 2 at q = (2/7, 2/7, 0), ×12, 17 cm⁻¹, 1.4 km/s, 6.1 ps, 4.6%; branch 1 at q = (2/7, 2/7, 0), ×12, 17 cm⁻¹, 1.2 km/s, 8.2 ps, 4.5%. The modes nearest Γ also stand for the longer waves that the mesh misses, so their shares, and those of the lowest frequencies, depend on the mesh. The four-phonon rates are sampled at random, so the lifetime and share of a mode that is scattered mostly that way can be far off.", "It would be 6% higher without four-phonon scattering, the same with one isotope of each element, and 1% lower by relaxation times, which treat every collision as resisting the flow. Tunnelling between modes gives 78% of it, or 0.66 W/(m K), which is left out of the shares of the heat above. Our own correction for the longest sound waves, which phono3py's mesh samples poorly, gives 5% of the conductivity. In grains of 100 nm, whose walls scatter every phonon, it is 0.83 W/(m K), or 98% as much. That includes 0.66 W/(m K) of tunnelling, which was calculated again with the walls' scattering added to the modes' widths. Of the heat in those grains, tunnelling aside, half is carried below 21 cm⁻¹ and nine tenths below 75, and the lowest three branches carry 75%. Tunnelling isn't calculated again for the mean values without four-phonon scattering and with one isotope of each element, but is held at 0.66 W/(m K).", "By the fitted force constants, the lowest optical mode at Γ is 37 cm⁻¹, with 100% of its kinetic energy on Tl; and the lowest mode of the waves that double the cell, at X, is 27 cm⁻¹, moving the atoms mostly across the wavevector, with 98% of its kinetic energy on Tl. Under 40 cm⁻¹ the fit can be off by tens of cm⁻¹, and can hide a weak instability. A mode can be low because its atoms are heavy, so these shares needn't show which atom is held most loosely.", "At 600 K its phonons are strongly damped. Heat then also shifts their frequencies, which is left out, and can change the value by a third or more. The widths and the four-phonon share may be too high, and the conductivity too low, since the crystal has stiff bonds, with phonons up to 2578 cm⁻¹, and where such bonds swing, as in a molecular ion, this method can overstate four-phonon scattering. Hydrogen's zero-point motion is large, and its effect on the force constants is left out. In our test, r²SCAN gave LiH 1.5 times its measured conductivity, and NaH 3 times a pressed pellet's.", "A separate calculation of its harmonic spectrum, by frozen waves, found no imaginary mode at its own wavevectors."]}, "run_times": {"this_property": ["Drawing of randomly displaced supercells: 2 s on 4 vCPUs (Intel Xeon).", "r²SCAN single point, 50 runs: from 9 s (78 atoms, 9 k-points) to 18 s (130 atoms, 12 k-points) on 16 vCPUs (AMD EPYC), summing to 10 min.", "r²SCAN DFPT permittivity and Born charges with their ground state (26 atoms, 3×3×3 k-mesh, further k-points of its own for the field's response): 9 s on 16 vCPUs (AMD EPYC).", "phono3py and FourPhonon, phonon Boltzmann transport with three-phonon scattering and randomly sampled four-phonon processes, after a fit of force constants to given forces (26 atoms, 343 three-phonon q-points): 2.5 min on 16 vCPUs (AMD EPYC).", "Together these used 3.5 vCPU-hours."]}}